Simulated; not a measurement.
{"material": "amorphous Al₅₆B₄₄ oxynitride with 10% N", "family": "silicate glasses and oxynitrides", "design": {"base": "Al", "second": "B", "second_percent": 44, "third": null, "third_percent": 0, "fourth": null, "fourth_percent": 0, "nitrogen": 10}, "nominal_atomic_percent": {"Al": 23.06, "B": 18.12, "N": 5.88, "O": 52.94}, "method": "One cell of this glass, which learned potentials quenched from the melt and DFT then relaxed. One cell's values scatter about the glass's. Springs kept the hot anions from pairing. So fast a quench leaves more disorder than a real glass has, and the composition may really crystallise or unmix. VASP then calculated the cells in r²SCAN+rVV10 at one k-point, without spin. A cell counts as relaxed if no force is over 0.15 eV/Å. A learned potential proposes how the ions follow a strain or a field, and directions in which it slides are pinned. That can leave one cell's modulus a fifth too high. The moduli are Voigt's averages, an upper bound. Neighbours are counted within 1.32 times the cation's usual distance to its three nearest anions, and their means are over the cations. The mean bond length averages each kind of bond's median. The formation energy is from the elements' crystals and molecules, whose runs had their own cutoff and k-meshes, with no correction. The electrons' responses are plain r²SCAN's. The spectrum is of independent electrons on a finer mesh, with the empty bands raised by HSE06's shift. Tauc's line is fitted where α is 30,000 to 200,000 per cm, and no gap is given where it ends well below the cells' lowest transitions. The index is at 633 nm, from ε∞ in a finite field, with that spectrum's dispersion.", "check_against_measurements": {"summary": "Against measurements on dense films and bulk glasses of oxides and oxynitrides, this method's mean error, and its root-mean-square error in a change, were: density 1% low and 5% (45 cases); Young's modulus 18% low and 21% (29 cases); index 1% high and 3% (34 cases); dielectric constant κ 3% low and 37% (76 cases); Tauc gap 13% low and 23% (31 cases, and 1 with no value). Over amorphous materials of all sorts, they were 1% high and 2% for 50 bond lengths, and 1% high and 13% for 53 coordination numbers. No formation energy or thermal conductivity was compared.", "properties": {"density": {"bar": "met", "least_change_taken_as_resolved": "12%"}, "Young's modulus": {"bar": "missed, with an error in a change of 21% (23% among films), against a bar of 11% and 64% for predicting no change", "least_change_taken_as_resolved": "26%"}, "refractive index": {"bar": "missed, with an error in a change of 4.1% among films, against a bar of 3.5% and 19% for predicting no change", "least_change_taken_as_resolved": "7%"}, "dielectric constant κ": {"bar": "missed, with an error in a change of 37% (45% among films), against a bar of 15% and 90% for predicting no change", "least_change_taken_as_resolved": "45%"}, "Tauc gap": {"bar": "missed, with an error in a change of 23%, against a bar of 9% and 39% for predicting no change", "least_change_taken_as_resolved": "26%"}, "mean bond length": {"bar": "missed, with an error in a change of 2.7% among films, against a bar of 2% and 22% for predicting no change", "least_change_taken_as_resolved": "4%"}, "mean coordination number": {"bar": "missed, with an error in a change of 13% (15% among films), against a bar of 10% and 69% for predicting no change", "least_change_taken_as_resolved": "17%"}}}, "atoms_in_the_cell": {"Al": 23, "B": 19, "N": 6, "O": 54}, "density_g_per_cm3": 2.628, "youngs_modulus_gpa": 123.085, "mean_coordination": 3.929, "mean_bond_length_angstrom": 1.677, "formation_energy_ev_per_atom": -2.722, "static_dielectric_constant": 6.137, "refractive_index": 1.631, "tauc_gap_ev": 6.159, "bulk_modulus_gpa": 93.176, "shear_modulus_gpa": 48.086, "electronic_dielectric_constant": 2.62, "hse06_gap_between_levels_at_gamma_ev": 5.408, "failures": [], "structure_from_the_learned_potential": {"cubic_cell_side_angstrom": 10.377, "positions_angstrom": {"Al": [[8.404, 4.532, 0.018], [5.456, 10.085, 7.06], [1.723, 1.323, 3.589], [9.106, 0.6, 6.278], [9.697, 9.393, 9.102], [8.573, 5.998, 7.751], [4.651, 7.294, 8.514], [6.831, 2.248, 8.466], [3.932, 7.68, 5.67], [1.91, 3.501, 9.613], [4.446, 7.741, 0.769], [6.434, 3.313, 3.309], [1.206, 7.686, 7.425], [4.053, 2.168, 8.062], [1.19, 3.952, 4.331], [7.207, 7.982, 5.619], [1.542, 2.576, 6.796], [0.288, 5.888, 2.041], [0.765, 0.461, 0.685], [5.39, 6.363, 3.568], [2.831, 5.089, 7.212], [9.463, 2.945, 7.858], [2.685, 5.956, 0.124]], "B": [[4.262, 2.418, 0.525], [6.967, 7.591, 1.953], [7.356, 2.71, 5.933], [5.524, 4.63, 0.523], [2.77, 6.319, 3.053], [8.633, 9.364, 1.376], [0.141, 5.187, 6.542], [5.768, 4.775, 7.887], [10.323, 6.66, 9.773], [4.412, 1.386, 2.79], [8.819, 7.372, 3.545], [9.549, 0.187, 3.336], [7.072, 8.463, 9.974], [3.858, 10.331, 4.847], [1.628, 3.134, 1.497], [7.967, 8.927, 7.589], [9.097, 3.831, 2.696], [3.509, 10.347, 1.097], [1.664, 0.077, 8.082]], "N": [[9.236, 5.858, 9.45], [1.308, 4.555, 6.087], [7.815, 1.935, 6.914], [7.592, 8.438, 0.975], [7.825, 9.174, 9.019], [3.927, 1.39, 1.439]], "O": [[8.274, 2.994, 9.301], [5.62, 7.36, 2.073], [9.337, 4.509, 6.912], [4.494, 5.471, 0.299], [4.722, 8.487, 7.222], [5.867, 7.792, 9.75], [8.686, 7.916, 4.753], [3.436, 0.724, 3.672], [1.071, 2.236, 0.626], [1.661, 9.353, 7.312], [4.687, 5.645, 7.697], [3.357, 7.462, 9.699], [7.799, 7.515, 7.21], [3.227, 3.337, 7.063], [3.359, 9.103, 4.843], [1.64, 5.516, 3.221], [9.637, 9.813, 0.532], [7.019, 5.16, 7.812], [0.279, 7.827, 9.012], [5.707, 7.303, 5.065], [3.038, 6.827, 1.812], [1.805, 2.929, 2.812], [5.319, 3.241, 0.747], [2.216, 10.012, 1.017], [2.307, 5.125, 8.928], [7.989, 3.104, 2.553], [5.535, 3.426, 8.177], [7.598, 6.928, 2.974], [10.3, 1.701, 6.862], [5.553, 4.752, 3.148], [0.746, 0.176, 9.164], [6.904, 3.453, 5.05], [4.668, 0.534, 5.742], [2.511, 1.126, 7.763], [4.497, 9.465, 1.038], [5.474, 1.002, 8.298], [9.514, 4.558, 1.53], [8.601, 9.852, 2.643], [5.502, 1.858, 3.314], [9.884, 4.01, 3.779], [7.071, 9.587, 6.483], [1.604, 2.222, 5.033], [9.946, 7.213, 2.854], [3.632, 6.532, 4.105], [0.716, 3.159, 8.472], [0.843, 6.463, 0.459], [2.048, 4.272, 0.881], [0.381, 0.552, 2.701], [9.308, 0.516, 4.592], [6.814, 5.013, 0.456], [10.335, 6.531, 6.837], [3.488, 2.57, 9.732], [9.298, 9.526, 7.281], [2.697, 6.891, 6.772]]}}, "structure_relaxed_by_dft": {"cubic_cell_side_angstrom": 10.387, "positions_angstrom": {"Al": [[8.418, 4.534, 0.025], [5.456, 10.098, 7.068], [1.731, 1.323, 3.599], [9.117, 0.604, 6.286], [9.708, 9.403, 9.109], [8.584, 6.004, 7.756], [4.649, 7.309, 8.524], [6.835, 2.251, 8.483], [3.936, 7.681, 5.673], [1.909, 3.502, 9.62], [4.448, 7.735, 0.772], [6.439, 3.315, 3.32], [1.206, 7.7, 7.431], [4.054, 2.175, 8.073], [1.197, 3.948, 4.334], [7.218, 7.996, 5.641], [1.546, 2.582, 6.799], [0.3, 5.888, 2.037], [0.758, 0.46, 0.679], [5.413, 6.375, 3.579], [2.833, 5.098, 7.219], [9.474, 2.945, 7.86], [2.687, 5.96, 0.122]], "B": [[4.267, 2.425, 0.526], [6.973, 7.594, 1.953], [7.379, 2.718, 5.949], [5.531, 4.651, 0.532], [2.777, 6.322, 3.059], [8.639, 9.369, 1.377], [0.147, 5.194, 6.54], [5.778, 4.785, 7.883], [10.33, 6.661, 9.783], [4.428, 1.384, 2.782], [8.829, 7.368, 3.55], [9.558, 0.186, 3.345], [7.07, 8.482, 9.991], [3.864, 10.336, 4.843], [1.624, 3.136, 1.497], [7.971, 8.945, 7.611], [9.109, 3.83, 2.707], [3.511, 10.356, 1.093], [1.659, 0.084, 8.085]], "N": [[9.246, 5.858, 9.461], [1.311, 4.556, 6.089], [7.833, 1.944, 6.939], [7.597, 8.447, 0.98], [7.821, 9.206, 9.036], [3.947, 1.385, 1.43]], "O": [[8.284, 2.994, 9.316], [5.622, 7.365, 2.078], [9.349, 4.513, 6.919], [4.503, 5.504, 0.308], [4.718, 8.5, 7.231], [5.867, 7.8, 9.759], [8.692, 7.91, 4.762], [3.441, 0.722, 3.666], [1.057, 2.241, 0.621], [1.653, 9.368, 7.311], [4.694, 5.66, 7.698], [3.356, 7.47, 9.71], [7.818, 7.526, 7.227], [3.232, 3.348, 7.074], [3.369, 9.103, 4.839], [1.644, 5.516, 3.228], [9.638, 9.83, 0.527], [7.032, 5.163, 7.789], [0.275, 7.834, 9.02], [5.717, 7.32, 5.076], [3.037, 6.832, 1.815], [1.804, 2.927, 2.812], [5.313, 3.264, 0.754], [2.215, 10.031, 1.005], [2.316, 5.127, 8.937], [7.993, 3.108, 2.56], [5.543, 3.434, 8.186], [7.602, 6.923, 2.974], [10.317, 1.702, 6.865], [5.56, 4.756, 3.169], [0.743, 0.18, 9.171], [6.933, 3.453, 5.055], [4.673, 0.529, 5.743], [2.514, 1.133, 7.768], [4.495, 9.462, 1.04], [5.476, 1.007, 8.304], [9.531, 4.559, 1.534], [8.612, 9.852, 2.651], [5.518, 1.857, 3.316], [9.896, 4.004, 3.791], [7.072, 9.602, 6.495], [1.621, 2.227, 5.042], [9.952, 7.205, 2.849], [3.646, 6.536, 4.111], [0.719, 3.168, 8.472], [0.848, 6.463, 0.455], [2.053, 4.274, 0.877], [0.384, 0.551, 2.711], [9.314, 0.522, 4.601], [6.829, 5.021, 0.459], [10.349, 6.539, 6.848], [3.489, 2.577, 9.739], [9.304, 9.545, 7.295], [2.696, 6.899, 6.779]]}}, "run_times": ["melt and quench on the learned potential PET-MAD-S 1.6 (with VASP's single points, to correct its pressure), 6 runs (102 atoms): 5,255 to 8,296 s each on 4 vCPUs (AMD EPYC).", "r²SCAN+rVV10 relaxation in VASP, 6 runs (102 atoms): 295 to 498 s each on 16 vCPUs (AMD EPYC).", "r²SCAN response to a field in VASP, 4 runs (102 atoms): 407 to 1,092 s each on 16 vCPUs (AMD EPYC, Intel Xeon).", "r²SCAN+rVV10 force constants in VASP, 4 runs (102 atoms): 540 to 730 s each on 16 vCPUs (AMD EPYC).", "r²SCAN+rVV10 elastic constants in VASP, 6 runs (102 atoms): 583 to 1,322 s each on 16 vCPUs (AMD EPYC).", "HSE06 levels in VASP, 4 runs (102 atoms): 68 to 145 s each on 16 vCPUs (AMD EPYC, Intel Xeon).", "r²SCAN optical spectrum in VASP, 4 runs (102 atoms): 299 to 715 s each on 16 vCPUs (AMD EPYC, Intel Xeon)."]}